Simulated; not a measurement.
{"film": "hydrogenated amorphous silicon carbonitride (SiCN:H) with 39% H", "guest": "Zn", "charge": "0", "method": "Plane-wave PAW DFT in our DFT code, at Γ, in fixed periodic cells with one added atom of the guest. Many starts were proposed by a learned potential, and r²SCAN found every structure here, with a cutoff of 330 eV, coarse grids and a held total spin. Energies are single points at those structures, with a free spin and the program's search for lower electronic states, in r²SCAN, r²SCAN+rVV10 and PBEsol at 570 eV, and in HSE06 and DD-PBE0 at 510 eV. (The cutoffs are smooth, and the program's warnings quote their upper ends, 10% higher.) Another method may prefer another site, spin or path than r²SCAN's. DD-PBE0 is PBE0 with 1/ε∞ of exact exchange, here 0.3. A full shell with a wide gap was tested for a magnetic state only in r²SCAN. There is no spin–orbit coupling, and no thermal or zero-point term. A cell's highest filled and lowest empty Kohn–Sham levels are given where they lie at the guest, shifted for its images, which can put them outside the gap.", "cells": "The film is modelled by 5 periodic cells, with no surface, which were chosen from 12 for a low energy and a wide gap. Each was built from chosen groups, with no dangling bond, by Wooten, Winer and Weaire's bond switching on our own rough springs, at a chosen 1.9 g/cm³, so its chemistry is assumed, and a deposited film has more defects. The learned potential PET-MAD-S 1.6 then relaxed each, with or without a brief anneal, and kept whichever of 50 or more local disturbances lowered it, and r²SCAN+rVV10 relaxed it to zero stress. This record uses 4 of them.", "check_against_measurements": "This film and charge haven't been checked. In the method's main check, which it missed, singly charged ions' barriers in SiO₂ and As₂Se₃ were about a quarter too low. Six looser comparisons were from 56% too low to 31% too high, and four disputed or doubtful measurements were missed by factors of 2 to 9.", "known_errors": "Cells' barriers scatter by a median 21% of their mean. A missed chain leaves a barrier too high, and a missed site too low. Searched twice as hard from another seed, 11 barriers under 2.8 eV moved by a mean of 7% (37% at worst). Higher ones are usually too high: 11 moved by a mean of 12% (39% at worst), mostly downwards. The RPA, at r²SCAN's structures, differed from 113 full shells' barriers by a mean of 4%, and VASP's r²SCAN from 14 barriers by 1%. In cells four times as large, 9 barriers at charge +1 moved by a mean of 1.4%, and 3 other saddles weren't found again. Real films have rarer and deeper traps, and other defects, than a few small cells do.", "film_alone": {"atoms_in_a_cell": {"Si": 36, "N": 22, "C": 28, "H": 54}, "density_g_per_cm3": 1.89, "r²SCAN_permittivity_at_Γ_as_a_median_of_three_cells": {"static": 4.92, "optical": 3.31}, "gap_at_Γ_eV": {"r²SCAN": 4.04, "r²SCAN+rVV10": 3.95, "PBEsol": 3.52, "HSE06": 4.76, "DD-PBE0": 5.89}}, "definitions": "A cell's barrier is the highest top on the lowest chain of hops found that takes the guest from its lowest site to a site at least 10 Å away, and counts from the lowest site. The search, in r²SCAN, pulled the guest from the low sites in many directions, ran elastic bands between some of them, converged the saddles that mattered, and relaxed to both sides of each. The other methods were run only at the first site and r²SCAN's one or two highest tops, so they can miss their own highest. It's that atom's own barrier, with no field and no other defect. The charge is the whole cell's, and the barrier has no correction for its images. The film's strain energy is that of its atoms as they stand, with the guest taken away, over the untouched film. Its lasting change compares the last site with the first, each emptied and relaxed. Two of the film's atoms count as bonded up to 0.33 Å over their covalent radii's sum, unless both are Si, Ge, B or P and they share two or more N, O or C neighbours. A bond is listed as broken or made only if their distance also changes by over 0.5 Å, and a metal's contacts with metals, Si or Ge aren't listed.", "this_charge's_mean_energy_over_the_stablest_at_mid-gap_eV": {"r²SCAN": 0.0, "HSE06": 0.0}, "mean_barrier_eV": {"r²SCAN": 2.14, "r²SCAN+rVV10": 2.12, "PBEsol": 1.87, "HSE06": 2.21, "DD-PBE0": 2.29}, "methods_spread_percent_of_r²SCAN's": 20, "methods_agree_on_the_cells'_order": true, "rates": {"about": "log₁₀ of the rate a second of such a move, from each method's mean barrier, with an assumed prefactor of 10¹³ a second, no field, and the film and the charge unchanged. An error of 0.2 eV is 1.5 powers of ten at 400 °C.", "100 °C": {"r²SCAN": -15.9, "r²SCAN+rVV10": -15.6, "PBEsol": -12.3, "HSE06": -16.8, "DD-PBE0": -17.9, "r²SCAN's_slowest_and_fastest_cells": [-23.0, -10.2]}, "400 °C": {"r²SCAN": -3.0, "r²SCAN+rVV10": -2.9, "PBEsol": -1.0, "HSE06": -3.5, "DD-PBE0": -4.1, "r²SCAN's_slowest_and_fastest_cells": [-7.0, 0.1]}}, "by_cell": {"cell 1": {"search": "11 paths that a learned potential proposed, 110 pulls (4 of them drawing together atoms of the film that had lost a bond) and 15 bands met 76 sites and 29 converged saddles, in 8,616 force calls, of which the last 4,018 gained little or nothing.", "barrier_eV": {"r²SCAN+rVV10": 2.24, "PBEsol": 1.98, "HSE06": 2.38, "DD-PBE0": 2.48}, "r²SCAN": {"lowest_site": {"film's_bonds_changed": {"broken": {"N–H": 1}}, "guest's_Bader_charge_e": 0.94, "cell's_moment_μB": 0, "film's_strain_energy_eV": 5.16, "atoms_within_3.6_Å_of_the_guest_xyz": "H -0.97 1.09 0.36; N 1.64 -1.01 0.22; N -1.41 -1.75 -0.25; N 0.89 -0.11 -2.22; H -1.99 -1.64 0.59; Si 1.70 -1.52 -1.39; H -2.05 0.04 1.96; H -1.55 2.66 -0.64; H 0.53 2.77 1.41; Si 1.87 -2.16 1.45; H -1.77 1.04 -2.46; Si -0.48 -3.25 -0.06; Si -2.45 -1.79 -1.68; Si -0.31 -0.52 -3.47; H 1.44 3.09 -1.14"}, "highest_top": {"distance_from_the_lowest_site_Å": 0.3, "film's_bonds_changed_since_then": "none", "neighbours_Å": "H 1.59, N 2.14, N 2.41", "guest's_Bader_charge_e": 0.49, "cell's_moment_μB": 0, "film's_strain_energy_eV": 2.97}, "hops": [{"neighbours_at_the_top_Å": "H 1.59, N 2.14, N 2.41", "next_site_eV": 0.52, "neighbours_there_Å": "none (the nearest is H at 2.88)", "guest_moves_Å": 9.2, "film's_largest_move_Å": 2.5, "lesser_sites_passed": 4}, {"top_eV": 1.54, "neighbours_at_the_top_Å": "H 2.11", "next_site_eV": 1.24, "neighbours_there_Å": "none (the nearest is H at 2.44)", "guest_moves_Å": 4.9, "film's_largest_move_Å": 0.6}], "film's_bonds_changed_at_the_end": {"made": {"N–H": 1}}, "lasting_change_in_the_film_eV": 0.0}}, "cell 2": {"search": "4 paths that a learned potential proposed, 96 pulls (4 of them drawing together atoms of the film that had lost a bond) and 16 bands met 65 sites and 23 converged saddles, in 7,597 force calls, of which the last 3,768 gained little or nothing.", "barrier_eV": {"r²SCAN+rVV10": 2.64, "PBEsol": 2.35, "HSE06": 2.74, "DD-PBE0": 2.82}, "r²SCAN": {"lowest_site": {"film's_bonds_changed": {"broken": {"N–H": 1}}, "neighbours_Å": "H 1.52, N 1.88, N 2.18", "guest's_Bader_charge_e": 0.95, "cell's_moment_μB": 0, "film's_strain_energy_eV": 5.07}, "highest_top": {"distance_from_the_lowest_site_Å": 0.5, "film's_bonds_changed_since_then": "none", "neighbours_Å": "H 1.57, N 2.16", "guest's_Bader_charge_e": 0.5, "cell's_moment_μB": 0, "film's_strain_energy_eV": 2.86, "atoms_within_3.6_Å_of_the_guest_xyz": "H 0.64 1.13 -0.88; N 0.27 -0.15 2.14; H -1.99 1.23 0.08; N 0.36 2.35 -0.02; H 0.33 -2.37 0.01; H -2.33 -0.21 1.09; H -0.61 -0.51 2.50; H 2.62 -0.54 0.09; H -0.77 -2.22 1.37; C 0.23 -2.55 1.08; C -2.56 0.85 0.93; Si 1.39 -1.49 2.02; C 2.84 -0.73 1.14; Si 0.67 1.24 3.11; H 2.91 1.55 -1.05; Si -0.35 3.36 -1.15; N 1.99 2.00 2.20"}, "hops": [{"neighbours_at_the_top_Å": "H 1.57, N 2.16", "next_site_eV": 0.57, "neighbours_there_Å": "none (the nearest is H at 2.72)", "guest_moves_Å": 2.3, "film's_largest_move_Å": 2.5}, {"top_eV": 1.45, "neighbours_at_the_top_Å": "none (the nearest is H at 2.37)", "next_site_eV": 0.64, "neighbours_there_Å": "none (the nearest is H at 2.54)", "guest_moves_Å": 5.7, "film's_largest_move_Å": 0.1, "lesser_sites_passed": 1}, {"top_eV": 0.92, "neighbours_at_the_top_Å": "none (the nearest is H at 2.34)", "next_site_eV": 0.57, "neighbours_there_Å": "none (the nearest is H at 2.72)", "guest_moves_Å": 6.0, "film's_largest_move_Å": 0.1, "lesser_sites_passed": 1}], "film's_bonds_changed_at_the_end": {"made": {"N–H": 1}}, "lasting_change_in_the_film_eV": 0.0}}, "cell 3": {"search": "12 paths that a learned potential proposed, 103 pulls (1 of them drawing together atoms of the film that had lost a bond) and 39 bands met 86 sites and 30 converged saddles, in 8,643 force calls, of which the last 3,584 gained little or nothing.", "barrier_eV": {"r²SCAN": 1.72, "r²SCAN+rVV10": 1.69, "PBEsol": 1.41, "HSE06": 1.77, "DD-PBE0": 1.82}, "r²SCAN": {"lowest_site": {"film's_bonds_changed": {"broken": {"N–H": 1}}, "neighbours_Å": "H 1.49, N 1.85", "guest's_Bader_charge_e": 0.89, "cell's_moment_μB": 0, "film's_strain_energy_eV": 4.93, "atoms_within_3.6_Å_of_the_guest_xyz": "H -0.30 0.35 -1.42; N -0.01 -0.45 1.79; H -0.21 -2.54 0.38; H -2.66 0.14 0.73; Si -0.10 -2.16 1.83; H 2.48 1.71 0.65; N 2.70 -0.82 -1.29; H 0.92 3.03 -0.84; Si 0.02 0.42 3.27; H 0.05 2.46 -2.25; H 2.97 -0.26 1.52; H 0.74 2.56 2.19; H -0.11 -2.14 -2.85; H -2.83 -0.73 -2.07"}, "highest_top": {"distance_from_the_lowest_site_Å": 1.2, "film's_bonds_changed_since_then": "none", "neighbours_Å": "H 1.56, N 2.02", "guest's_Bader_charge_e": 0.57, "cell's_moment_μB": 0, "film's_strain_energy_eV": 3.42, "atoms_within_3.6_Å_of_the_guest_xyz": "H -1.07 0.32 1.10; N 1.81 -0.63 -0.65; H -1.06 -2.25 1.07; H 1.56 1.92 1.34; Si 1.89 0.33 -2.12; N -1.13 -0.25 2.64; H 2.01 -0.06 2.17; H -0.97 -1.91 -2.13; N 1.96 1.89 -1.56; H -0.85 2.64 -1.56; H 0.00 3.21 -0.14; N 0.60 -0.06 -3.18; Si -1.07 -1.91 2.54; Si 2.24 -2.35 -0.88; Si 3.39 -0.47 0.23; C 2.74 -0.84 1.91; Si 0.13 -1.75 -3.14"}, "hops": [{"top_eV": 1.72, "neighbours_at_the_top_Å": "H 1.56, N 2.02", "next_site_eV": 0.47, "neighbours_there_Å": "none (the nearest is H at 2.44)", "guest_moves_Å": 1.5, "film's_largest_move_Å": 2.5}, {"top_eV": 1.11, "neighbours_at_the_top_Å": "none (the nearest is H at 2.14)", "next_site_eV": 0.47, "neighbours_there_Å": "none (the nearest is H at 2.44)", "guest_moves_Å": 11.1, "film's_largest_move_Å": 0.0, "lesser_sites_passed": 2}, {"top_eV": 0.82, "neighbours_at_the_top_Å": "none (the nearest is H at 2.27)", "next_site_eV": 0.78, "neighbours_there_Å": "none (the nearest is H at 2.38)", "guest_moves_Å": 3.0, "film's_largest_move_Å": 0.3}], "film's_bonds_changed_at_the_end": {"made": {"N–H": 1}}, "lasting_change_in_the_film_eV": 0.0}}, "cell 4": {"search": "89 pulls and 15 bands met 35 sites and 5 converged saddles, in 4,388 force calls, of which the last 3,649 gained little or nothing.", "barrier_eV": {"r²SCAN": 1.91, "r²SCAN+rVV10": 1.89, "PBEsol": 1.72, "HSE06": 1.93, "DD-PBE0": 2.03}, "r²SCAN": {"lowest_site": {"film's_bonds_changed": {"broken": {"Si–C": 1}}, "guest's_Bader_charge_e": 0.48, "cell's_moment_μB": 0, "highest_filled_level": {"over_the_film's_valence_edge_eV": 0.35, "share_on_the_guest": 0.16}, "film's_strain_energy_eV": 1.79, "atoms_within_3.6_Å_of_the_guest_xyz": "C 1.09 0.44 -1.79; H 0.62 -1.71 1.21; C 1.58 -1.18 1.09; Si -1.57 1.60 0.24; Si 2.30 -0.46 -0.77; Si 0.93 2.29 -1.64; N 1.83 1.58 1.79; C -0.56 3.00 -0.69; H -2.69 0.43 -1.60; Si 2.08 0.02 2.53; C -3.10 0.88 -0.69; H -2.04 2.15 1.55; H 0.32 -3.22 -1.35; H 1.35 2.27 2.35"}, "highest_top": {"distance_from_the_lowest_site_Å": 9.6, "film's_bonds_changed_since_then": {"made": {"Si–C": 1}}, "neighbours_Å": "none (the nearest is H at 2.22)", "guest's_Bader_charge_e": 0.09, "cell's_moment_μB": 0, "film's_strain_energy_eV": 0.13, "atoms_within_3.6_Å_of_the_guest_xyz": "H 1.40 -1.44 -0.92; H -2.17 -0.69 -0.07; H -1.27 1.96 0.24; H 0.40 1.70 -1.87; H 1.96 -1.63 0.73; C 2.23 -1.84 -0.31; C -1.26 2.38 1.25; Si 0.71 2.76 1.56; Si -2.69 -1.50 1.05; C 2.49 2.14 0.47; C 1.22 2.23 -2.38; N -2.50 -0.49 2.51; Si -2.62 1.26 2.12"}, "hops": [{"top_eV": 1.89, "neighbours_at_the_top_Å": "Si 2.56", "next_site_eV": 1.22, "neighbours_there_Å": "none (the nearest is H at 2.42)", "guest_moves_Å": 3.4, "film's_largest_move_Å": 2.2, "lesser_sites_passed": 3}, {"top_eV": 1.58, "neighbours_at_the_top_Å": "none (the nearest is H at 2.45)", "next_site_eV": 1.33, "neighbours_there_Å": "none (the nearest is H at 2.43)", "guest_moves_Å": 4.8, "film's_largest_move_Å": 0.4}, {"top_eV": 1.91, "neighbours_at_the_top_Å": "none (the nearest is H at 2.22)", "next_site_eV": 1.25, "neighbours_there_Å": "none (the nearest is H at 2.37)", "guest_moves_Å": 5.4, "film's_largest_move_Å": 0.4}], "film's_bonds_changed_at_the_end": {"made": {"Si–C": 1}}, "lasting_change_in_the_film_eV": 0.0}}}, "run_times": ["further relaxations at one charge, in r²SCAN at the searches' cutoff, in our DFT code, 4 runs (141 atoms): 971 to 1,309 s each on 8 vCPUs (AMD EPYC, Intel Xeon).", "a stretch of the search for hops, in r²SCAN at the searches' cutoff, in our DFT code, 11 runs (141 atoms): 2,091 to 7,551 s each on 8 vCPUs (AMD EPYC).", "searches for saddles and their ends with a learned potential, and not DFT, 6 runs (141 atoms): 347 to 472 s each on one shared H100.", "saddles from proposed paths, in r²SCAN at the searches' cutoff, in our DFT code, 3 runs (141 atoms): 1,384 to 5,631 s each on 8 vCPUs (AMD EPYC).", "bands that could complete a lower chain, in r²SCAN at the searches' cutoff, in our DFT code, 2 runs (141 atoms): 29 to 38 s each on one H100.", "single points in r²SCAN, with the search for lower states, in our DFT code, 8 runs (140 to 141 atoms): 238 to 485 s each on 8 vCPUs (AMD EPYC, Intel Xeon).", "single points in r²SCAN, then r²SCAN+rVV10, then PBEsol, with the search for lower states, in our DFT code, 9 runs (141 atoms): 77 to 291 s each on 8 vCPUs (AMD EPYC, Intel Xeon).", "single points in HSE06, then DD-PBE0, with the search for lower states, in our DFT code, 9 runs (141 atoms): 13 to 54 s each on one H200.", "relaxations of the film with the guest taken out, in r²SCAN at the searches' cutoff, in our DFT code, 4 runs (140 atoms): 211 to 595 s each on 4 vCPUs (AMD EPYC, Intel Xeon)."]}